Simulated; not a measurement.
{"formula": "Y6RhIn2", "space_group": "P-62m", "property": "orbital make-up of the electronic states", "method": {"name": "r²SCAN, with Löwdin's projections of the states", "program": "our DFT code", "known_error": "In our tests on 61 crystals, our DFT code and VASP agreed within 0.05 eV on a centre and 1 point on a share nine times in ten, but another choice of orbitals often changes a share by 10 to 60% of itself, and typically moves a centre by 0.1 eV, or by 0.3 for an early metal's d and 0.7 for a metal's p."}, "notes": ["Our DFT code projects the states on free atoms' orbitals, made orthogonal by Löwdin's method, and our own script averages over energy, so counts and shares are approximate.", "A shell's centre is the mean energy of the middle 80% of its filled states, over all its element's atoms, and its marks are the means around their 10% and 90% points. Its count includes its share of the bonds, so a formally empty shell has one too.", "Energies are from the Fermi level, and states are counted down to −12 eV, or −17 for Y 4d, In 5s and In 5p. A shell may have gaps between its marks, so its centre is a mean and needn't be a level. Weight in a distant band can pull a mark far out, and the centre too.", "Densities of states are of both spins, and are converged to about 5%, except beside narrow peaks and in dips. Those at the Fermi level are averaged over about 0.1 eV, so beside a steep edge they take in its tail.", "The rest of the states lies in shells that aren't named, such as most elements' outer s, or in no orbital, as between the atoms. Most metals' empty p shells aren't projected on, so their neighbours' counts and shares take in part of that weight.", "The d shell of Y is wide enough to take in part of the neighbours' states, so its weight in the filled states and at the Fermi level can be too high.", "These states are calculated without spin–orbit coupling, which would split In 5p.", "The remaining notes are on the crystal's structure and ground state.", "r²SCAN can give a metal moments that are too large, or that the real one lacks, and can choose the wrong order."], "values": {"filled_shells": {"Y 4d": {"electrons_per_atom": 1.9, "centre_eV": -1.39, "lower_mark_eV": -3.6, "upper_mark_eV": -0.2}, "Rh 4d": {"electrons_per_atom": 8.4, "centre_eV": -2.52, "lower_mark_eV": -3.0, "upper_mark_eV": -1.7}, "In 5s": {"electrons_per_atom": 1.2, "centre_eV": -5.52, "lower_mark_eV": -6.5, "upper_mark_eV": -3.3}, "In 5p": {"electrons_per_atom": 2.6, "centre_eV": -1.53, "lower_mark_eV": -3.4, "upper_mark_eV": -0.4}}, "states_at_the_fermi_level_per_eV_per_atom": 0.85, "mean_states_per_eV_per_atom_in_ranges_from_the_fermi_level": {"−1.5 to 0 eV": 0.84, "−0.3 to 0 eV": 1.01, "0 to 0.3 eV": 0.66, "0 to 1.5 eV": 0.89}, "shares_at_the_fermi_level_percent": {"Y 4d": 67, "In 5p": 14, "Rh 4d": 4, "In 5s": 1, "the rest": 14}, "states_at_the_fermi_level_per_eV_per_atom_of_its_element": {"Y 4d": 0.85, "Rh 4d": 0.3, "In 5s": 0.032, "In 5p": 0.55}}, "structure": {"cell": {"a": 8.709, "c": 3.842}, "sites": [["Y", "3f", 0.4015, 0, 0], ["Y", "3g", 0.7599, 0, 0.5], ["Rh", "1a", 0, 0, 0], ["In", "2d", "1/3", "2/3", 0.5]], "relaxed_in": "r²SCAN", "starting_structure": "a calculated one from the Alexandria database"}, "ground_state": {"method": "r²SCAN", "program": "our DFT code", "energy_above_hull_meV_per_atom": 32, "magnetic_order": "ferromagnetic"}, "notes_on_the_results": {"notes": ["Within 1.5 eV of the Fermi level the density of states, per eV and atom and averaged over about 0.1 eV, is highest (1.19) at −0.70 eV. Within 1.5 eV of the Fermi level it is lowest (0.57) at −1.25 eV."]}, "run_times": {"this_property": ["Our DFT code, r²SCAN single point with density of states (9 atoms, 225 k-points, 1,377-point k-mesh for the density of states, spin-polarised): 71 s on 16 vCPUs (AMD EPYC)."]}}